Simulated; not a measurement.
{"formula": "PbAs2O6", "space_group": "P-31m", "property": "effective masses", "method": {"name": "r²SCAN without spin–orbit coupling or phonons, as the bare bands' conductivity masses, averaged over each edge's carriers at 300 K", "program": "The DFT code and BoltzTraP2 26.3.1", "known_error": "Without spin–orbit coupling, masses in compounds of Tl, Pb, Bi, Po or At can be far off, and in our tests on two lead chalcogenides were about four times the measured ones or more."}, "notes": ["A carrier's mass is the harmonic mean over directions.", "The distance to the next band is the least at one k-point, among the states within 0.1 eV of the edge.", "Spin–orbit coupling on its heavy atoms can change the masses markedly.", "Coordinates of k are in the reciprocal axes of the conventional cell.", "The remaining notes are on the crystal's structure and ground state.", "The gap in r²SCAN is typically 20 to 30% too narrow, by our tests.", "With spin–orbit coupling a gap in r²SCAN is usually too narrow, so it needn't be nearer the real one than the gap without."], "structure": {"cell": {"a": 4.889, "c": 5.528}, "sites": [["Pb", "1a", 0, 0, 0], ["As", "2d", "1/3", "2/3", 0.5], ["O", "6k", 0.3841, 0, 0.3127]], "relaxed_in": "r²SCAN", "starting_structure": "a calculated one from the Materials Project"}, "values": {"electron_mass_mₑ": 0.39, "electron_masses_by_direction_mₑ": {"in the ab plane": 0.37, "along c": 0.42}, "electron_density_of_states_mass_mₑ": 0.38, "effective_density_of_conduction_states_at_300_K_per_cm3": 5.8e+18, "conduction_bottom_at": "A", "distance_to_the_next_conduction_band_eV": 2.07, "hole_mass_mₑ": 0.65, "hole_masses_by_direction_mₑ": {"in the ab plane": 0.97, "along c": 0.39}, "hole_density_of_states_mass_mₑ": 1.1, "effective_density_of_valence_states_at_300_K_per_cm3": 2.9e+19, "valence_top_at": "near k = (0.33, 0.33, 0.19)", "distance_to_the_next_valence_band_eV": 1.31}, "ground_state": {"method": "r²SCAN", "program": "dft", "energy_above_hull_meV_per_atom": 0, "magnetic_order": "none"}, "run_times": {"this_property": ["r²SCAN single point with band energies, 2 runs (9 atoms, 81 k-points): 11 s (bands at 165 k-points) and 12 s (bands at 81 k-points) on 4 vCPUs (AMD EPYC).", "r²SCAN single point with band energies, 3 runs (9 atoms, 81 k-points): from 5 s to 8 s (both of those: bands at 320 k-points) on 16 vCPUs (AMD EPYC), summing to 20 s.", "BoltzTraP2, band interpolation and Boltzmann transport (9 atoms, 2 bands, 438 irreducible k-points): 5 s on 4 vCPUs (AMD EPYC).", "Together these used 7.2 vCPU-minutes."]}}